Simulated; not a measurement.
{"formula": "La2PtCuSn4", "space_group": "Amm2", "property": "surface energy and work function", "of": {"face": "(0 0 1)", "terminations": ["Sn, with La at 1.28 Å beneath it as cut", "Sn, with La at 1.20 Å beneath it as cut"]}, "method": {"name": "r²SCAN on a slab", "program": "dft", "known_error": "In our r²SCAN tests, work functions were 0.2 eV too low on average and up to 0.7 (37 faces of 16 crystals), and five elements' mean surface energies within 21% of measurement; compounds' are untested."}, "notes": ["The surface stress is rough: in our test on one face of a metal, it went from 0.8 to 1.9 N/m with the mesh and the thickness.", "The cut breaks 19.0 La–Sn (3.61 to 3.67 Å) and 9.5 Sn–Sn (2.82 Å) bonds per nm², for the two new faces together.", "The slab's two sides differ, so its energy and stress are their means, and any pair of numbers is in the order of the terminations.", "The slab is bare and stoichiometric. A learned potential (PET-OMat) chose its cut and starting positions, from which r²SCAN relaxed it, with its middle held. A reconstruction may have been missed, and no other thickness was tried.", "The values leave out spin–orbit coupling."], "structure": {"cell": {"a": 4.63, "b": 4.544, "c": 18.945}, "sites": [["La", "2a", 0, 0, 0], ["La", "2b", 0.5, 0, 0.2159], ["Pt", "2a", 0, 0, 0.7898], ["Cu", "2b", 0.5, 0, 0.435], ["Sn", "2a", 0, 0, 0.3638], ["Sn", "2a", 0, 0, 0.6525], ["Sn", "2b", 0.5, 0, 0.5676], ["Sn", "2b", 0.5, 0, 0.8621]], "relaxed_in": "r²SCAN", "starting_structure": "a calculated one from the Open Quantum Materials Database", "slab": {"atoms": 16, "thickness_A": 18.9, "surface_cell": {"a": 4.54, "b": 4.63, "gamma": 90.0}}}, "values": {"mean_surface_energy_J_per_m2": 1.12, "work_function_eV": [4.67, 4.75], "mean_tensile_surface_stress_averaged_over_directions_N_per_m": 1.4, "outer_atoms_move_out_from_slab_middle_A": [{"Sn": -0.03}, {"Sn": 0.05}]}, "ground_state": {"method": "r²SCAN", "program": "dft", "energy_above_hull_meV_per_atom": 9, "magnetic_order": "none"}, "notes_on_the_results": {"notes": ["Another cut of this face gives 1.12 J/m², as the mean of its two sides."]}, "run_times": {"this_property": ["The learned potential PET-OMat, first guess at the structure, which DFT may not use (8 atoms): 13 s on 4 vCPUs (AMD EPYC).", "The learned potential PET-OMat, screening and relaxations of candidate slabs, 3 runs (at most 112 atoms): from 39 s (1 face) to 4.9 min (14 faces) on 16 vCPUs (AMD EPYC), summing to 6.3 min.", "r²SCAN relaxation in a fixed cell, 5 runs (cell with vacuum): from 23 s (16 atoms, 64 k-points, 5 steps) to 4.0 min (64 atoms, 12 k-points, 6 steps) on 16 vCPUs, summing to 9.1 min.", "r²SCAN single point, 10 runs: from 23 s (16 atoms, 144 k-points, cell with vacuum) to 4.0 min (64 atoms, 30 k-points, cell with vacuum) on 16 vCPUs, summing to 17 min.", "Together these used 8.6 vCPU-hours.", "These runs were for 5 cuts of its faces together."]}}